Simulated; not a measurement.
{"material": "amorphous MgO on Si", "family": "amorphous oxides melted in DFT on cubic channels", "design": {"channel": "Si", "host": "Mg", "guest": null, "share": 0.1, "nitrogen": 0}, "what": "one periodic stack of amorphous MgO and Si(001), with two interfaces", "formula": "Mg73O89Si88", "method": "A stack is periodic, with two abrupt interfaces on Si(001), and has no native oxide, interlayer, hydrogen or fixed charge. The insulator has just enough extra anions to take the electrons of the faces' cut bonds. The insulator was first melted and quenched between the faces by the learned potential PET-MAD. It was melted again by Langevin dynamics in r²SCAN (420 eV, Γ point, steps of 3 fs, every mass set to 25 u), for 3.6 ps at 4500 K, and cooled over 8.1 ps. The channel was held as the potential had left it, and its outer three planes were freed below 1100 K. Then r²SCAN relaxed it for up to about eight steps at one k-point, with the channel's inner planes held, and lined up the two sides by the potentials at their atoms. The insulator's edges are medians over 6 cells of the glass alone, which PET-MAD quenched and r²SCAN relaxed. They are from PBE0 with 1/ε∞ of exact exchange, in one snapshot of PET-MAD's zero-point and 300 K vibrations. The channel's edges are HSE06's at r²SCAN's lattice, with the valence edge raised as spin–orbit coupling raises r²SCAN's. The code is our DFT code, but for the channel's lattice and spin–orbit shift and the glass's ε∞, which are VASP's.", "check_against_measurements": {"summary": "This method failed its check, on eight pairs whose measured values were already known, all by internal photoemission in one group. The insulator's conduction edge over the channel's valence edge was 0.46 eV off about its mean miss (root mean square), where 0.35 was asked. The same stacks gave about 0.6 without the DFT melt, and one value for every pair would give 0.22. The edge lay 0.4 eV too low on silicon, on average, with ZrO₂'s 0.9 eV too low, and 0.4 eV too high on Ge and GaAs. Barriers for holes weren't scored. The channel's gap, which the barrier for electrons subtracts, is unchecked, as are the density, the permittivity and the bonds.", "properties": {}}, "caveats": ["The channel's faces keep much of the shape that the potential gave them. In trials, about three quarters of silicon's bonds to the insulator outlasted the DFT melt, and a third of Ge's and GaAs's. A silica-rich glass may melt only in part, as half or more of a silica layer's bonds outlasted it too.", "A stack has a gap if r²SCAN gives it over 0.3 eV at its one k-point. The others are averaged in, and the mean is unsound if they are the majority.", "By our own rule, a cell is partly crystallised if its cations' strongest Bragg peak is over half a perfect crystal's. Glassy ones have 0.15 to 0.4 of it, and some lie between.", "The hybrid's gaps of these glasses can miss those of real films by about 2 eV either way. Silica's is 9.9 eV against a measured 8.9 (Afanas'ev and Stesmans, 2000)."], "against_photoemission": "In this design's mean, the insulator's conduction edge over the channel's valence edge is 1.45 eV below one group's measured value, and the barrier for holes is 1.01 eV above what follows from that group's gap of the insulator. Without the DFT melt, the insulator's conduction edge over the channel's valence edge is 0.82 eV below one group's measured value, and the barrier for holes is 0.38 eV above what follows from that group's gap of the insulator.", "this_stack": {"electron_barrier_ev": null, "hole_barrier_ev": 3.319, "r2scan_gap_at_one_k_point_ev": 0.963}, "mean_of_all_stacks": {"electron_barrier_ev": null, "hole_barrier_ev": null, "percent_with_a_gap": 25.0}, "partly_crystallised": false, "strongest_bragg_peak_of_the_cations": 0.33, "mean_atom_of_the_channel_faces": {"bonds_to_insulator_anions": 2.062, "bonds_to_insulator_cations": 0.125, "bonds_along_the_face": 0.0, "share_with_under_four_bonds": 0.062}, "largest_force_left_ev_angstrom": 0.306, "without_the_dft_melt": {"electron_barrier_ev": 1.94, "hole_barrier_ev": 2.603}, "share_of_face_bonds_that_outlasted_the_dft_melt": 0.64, "share_of_insulator_bonds_that_outlasted_it": 0.1, "oxygen_oxygen_bonds": 0, "structure_from_learned_potential": {"lattice_angstrom": [[10.88, 0.0, 0.0], [0.0, 10.88, 0.0], [0.0, 0.0, 31.517]], "sites_fractional": [["Si", 0.0385, 0.0239, 0.4333], ["Si", 0.2242, 0.2463, 0.4274], ["Si", 0.978, 0.4707, 0.431], ["Si", 0.2742, 0.7627, 0.429], ["Si", 0.4719, 0.977, 0.4325], ["Si", 0.7676, 0.2688, 0.4298], ["Si", 0.5161, 0.5258, 0.4389], ["Si", 0.736, 0.7255, 0.436], ["Si", 0.1146, 0.3744, 0.3836], ["Si", 0.3731, 0.1277, 0.39], ["Si", 0.1306, 0.8758, 0.3887], ["Si", 0.3809, 0.62, 0.3887], ["Si", 0.6198, 0.3805, 0.3919], ["Si", 0.8795, 0.121, 0.3905], ["Si", 0.6277, 0.8737, 0.3929], ["Si", 0.8733, 0.6216, 0.3902], ["Si", 0.9944, 0.2451, 0.3434], ["Si", 0.2517, 0.0028, 0.3449], ["Si", 0.9991, 0.7497, 0.3471], ["Si", 0.25, 0.5007, 0.3453], ["Si", 0.5006, 0.2515, 0.3471], ["Si", 0.7496, 0.9978, 0.3476], ["Si", 0.5037, 0.7511, 0.3463], ["Si", 0.7478, 0.4992, 0.346], ["Si", 0.125, 0.125, 0.302], ["Si", 0.375, 0.375, 0.302], ["Si", 0.125, 0.625, 0.302], ["Si", 0.375, 0.875, 0.302], ["Si", 0.625, 0.125, 0.302], ["Si", 0.875, 0.375, 0.302], ["Si", 0.625, 0.625, 0.302], ["Si", 0.875, 0.875, 0.302], ["Si", 0.0, 0.0, 0.2589], ["Si", 0.25, 0.25, 0.2589], ["Si", 0.0, 0.5, 0.2589], ["Si", 0.25, 0.75, 0.2589], ["Si", 0.5, 0.0, 0.2589], ["Si", 0.75, 0.25, 0.2589], ["Si", 0.5, 0.5, 0.2589], ["Si", 0.75, 0.75, 0.2589], ["Si", 0.125, 0.375, 0.2157], ["Si", 0.375, 0.125, 0.2157], ["Si", 0.125, 0.875, 0.2157], ["Si", 0.375, 0.625, 0.2157], ["Si", 0.625, 0.375, 0.2157], ["Si", 0.875, 0.125, 0.2157], ["Si", 0.625, 0.875, 0.2157], ["Si", 0.875, 0.625, 0.2157], ["Si", 0.0, 0.25, 0.1726], ["Si", 0.25, 0.0, 0.1726], ["Si", 0.0, 0.75, 0.1726], ["Si", 0.25, 0.5, 0.1726], ["Si", 0.5, 0.25, 0.1726], ["Si", 0.75, 0.0, 0.1726], ["Si", 0.5, 0.75, 0.1726], ["Si", 0.75, 0.5, 0.1726], ["Si", 0.125, 0.125, 0.1294], ["Si", 0.375, 0.375, 0.1294], ["Si", 0.125, 0.625, 0.1294], ["Si", 0.375, 0.875, 0.1294], ["Si", 0.625, 0.125, 0.1294], ["Si", 0.875, 0.375, 0.1294], ["Si", 0.625, 0.625, 0.1294], ["Si", 0.875, 0.875, 0.1294], ["Si", 0.0037, 0.9987, 0.0872], ["Si", 0.2524, 0.2507, 0.0874], ["Si", 0.0008, 0.5005, 0.0848], ["Si", 0.2544, 0.7464, 0.0852], ["Si", 0.5054, 0.9957, 0.0868], ["Si", 0.7508, 0.2518, 0.0861], ["Si", 0.4992, 0.5043, 0.0851], ["Si", 0.7546, 0.7431, 0.0873], ["Si", 0.132, 0.3783, 0.0432], ["Si", 0.3887, 0.1313, 0.0463], ["Si", 0.1348, 0.877, 0.0441], ["Si", 0.3765, 0.6284, 0.0382], ["Si", 0.6347, 0.3853, 0.0432], ["Si", 0.8786, 0.1257, 0.0451], ["Si", 0.6292, 0.8649, 0.0452], ["Si", 0.8818, 0.6292, 0.0403], ["Si", 0.0291, 0.2262, 0.005], ["Si", 0.2527, 0.0202, 0.0051], ["Si", 0.9892, 0.7806, 0.0007], ["Si", 0.2733, 0.4775, 0.9968], ["Si", 0.492, 0.2767, 0.0033], ["Si", 0.7729, 0.9759, 0.007], ["Si", 0.5256, 0.7341, 0.9958], ["Si", 0.7375, 0.5266, 0.9972], ["O", 0.1457, 0.241, 0.6661], ["Mg", 0.7932, 0.2909, 0.744], ["O", 0.2158, 0.7029, 0.4718], ["Mg", 0.762, 0.2843, 0.6306], ["Mg", 0.2722, 0.1072, 0.6844], ["Mg", 0.5524, 0.4865, 0.8374], ["O", 0.139, 0.1198, 0.9937], ["O", 0.9633, 0.2225, 0.7452], ["Mg", 0.3541, 0.8665, 0.9158], ["Mg", 0.303, 0.0806, 0.5804], ["O", 0.7041, 0.3276, 0.5724], ["O", 0.8865, 0.8884, 0.9877], ["O", 0.8022, 0.7347, 0.794], ["O", 0.6917, 0.012, 0.9671], ["Mg", 0.5448, 0.2158, 0.5927], ["O", 0.2355, 0.9411, 0.5367], ["O", 0.4886, 0.3898, 0.7911], ["Mg", 0.5557, 0.4638, 0.6406], ["O", 0.5458, 0.2353, 0.9569], ["Mg", 0.8013, 0.5051, 0.5876], ["O", 0.7298, 0.0469, 0.5404], ["O", 0.9502, 0.2073, 0.5276], ["Mg", 0.245, 0.1224, 0.8579], ["Mg", 0.826, 0.5921, 0.8914], ["Mg", 0.9768, 0.7962, 0.6817], ["O", 0.6288, 0.2695, 0.7197], ["Mg", 0.7155, 0.7583, 0.6369], ["O", 0.5522, 0.0273, 0.899], ["Mg", 0.3128, 0.1143, 0.7649], ["O", 0.4962, 0.5293, 0.5852], ["O", 0.759, 0.5146, 0.523], ["Mg", 0.4267, 0.1213, 0.9278], ["Mg", 0.3021, 0.379, 0.7899], ["Mg", 0.0367, 0.2041, 0.7999], ["Mg", 0.3071, 0.6561, 0.8382], ["O", 0.6255, 0.6235, 0.9851], ["Mg", 0.8555, 0.0721, 0.5848], ["O", 0.2519, 0.4766, 0.8461], ["Mg", 0.8124, 0.3318, 0.5213], ["O", 0.4761, 0.0651, 0.7841], ["O", 0.6486, 0.1453, 0.6388], ["O", 0.5379, 0.768, 0.6454], ["O", 0.2323, 0.0088, 0.6323], ["Mg", 0.3797, 0.8832, 0.6523], ["O", 0.6199, 0.6336, 0.4481], ["Mg", 0.7895, 0.3148, 0.8423], ["O", 0.8717, 0.37, 0.4465], ["O", 0.0598, 0.7408, 0.6288], ["O", 0.4986, 0.7827, 0.9464], ["O", 0.7245, 0.2138, 0.7986], ["O", 0.232, 0.5075, 0.9487], ["Mg", 0.2102, 0.8299, 0.7435], ["O", 0.7757, 0.475, 0.95], ["Mg", 0.8271, 0.5346, 0.6918], ["O", 0.3803, 0.3718, 0.9907], ["O", 0.4889, 0.2768, 0.5358], ["Mg", 0.067, 0.453, 0.8445], ["O", 0.9638, 0.9761, 0.6839], ["O", 0.3731, 0.8665, 0.4471], ["Mg", 0.5774, 0.4374, 0.7361], ["Mg", 0.2208, 0.6757, 0.6537], ["O", 0.0314, 0.7151, 0.5424], ["Mg", 0.327, 0.4125, 0.9011], ["O", 0.0001, 0.973, 0.4811], ["O", 0.2923, 0.2283, 0.9061], ["O", 0.5042, 0.0251, 0.4793], ["O", 0.3653, 0.2358, 0.7217], ["Mg", 0.5423, 0.9584, 0.7347], ["Mg", 0.7611, 0.0393, 0.7881], ["O", 0.9901, 0.7982, 0.8601], ["O", 0.2136, 0.5014, 0.6362], ["Mg", 0.0529, 0.0857, 0.642], ["O", 0.7779, 0.9201, 0.6173], ["O", 0.6619, 0.9206, 0.8237], ["O", 0.9898, 0.5168, 0.8971], ["O", 0.2507, 0.7366, 0.893], ["Mg", 0.9139, 0.3616, 0.9176], ["Mg", 0.5745, 0.4369, 0.5369], ["O", 0.2068, 0.2046, 0.5517], ["O", 0.0937, 0.0333, 0.8908], ["O", 0.474, 0.514, 0.694], ["Mg", 0.66, 0.8886, 0.9198], ["O", 0.7537, 0.4735, 0.7459], ["Mg", 0.0841, 0.3192, 0.7171], ["Mg", 0.7882, 0.0361, 0.6684], ["Mg", 0.8484, 0.0801, 0.4972], ["Mg", 0.6331, 0.3729, 0.9255], ["Mg", 0.5037, 0.9938, 0.84], ["O", 0.1357, 0.1343, 0.4471], ["O", 0.9834, 0.4481, 0.5851], ["Mg", 0.7039, 0.1132, 0.9169], ["O", 0.9725, 0.2807, 0.8522], ["O", 0.4756, 0.0473, 0.5709], ["O", 0.1896, 0.0144, 0.7371], ["Mg", 0.1652, 0.8721, 0.5955], ["O", 0.3152, 0.996, 0.9588], ["O", 0.3043, 0.7611, 0.6061], ["O", 0.9447, 0.0377, 0.8029], ["Mg", 0.6083, 0.757, 0.805], ["Mg", 0.4766, 0.6932, 0.7003], ["Mg", 0.9125, 0.6188, 0.5089], ["O", 0.5058, 0.4699, 0.8992], ["O", 0.4384, 0.3159, 0.6342], ["Mg", 0.143, 0.1592, 0.932], ["Mg", 0.7495, 0.7996, 0.7361], ["O", 0.2561, 0.3424, 0.4647], ["Mg", 0.1704, 0.8658, 0.8549], ["O", 0.5487, 0.8043, 0.5474], ["Mg", 0.9239, 0.8085, 0.5873], ["O", 0.0127, 0.9776, 0.5794], ["O", 0.461, 0.4909, 0.4846], ["Mg", 0.9751, 0.8878, 0.9149], ["O", 0.3111, 0.7643, 0.6974], ["Mg", 0.3382, 0.4398, 0.5961], ["Mg", 0.0602, 0.3923, 0.6402], ["Mg", 0.3252, 0.3055, 0.5189], ["Mg", 0.0918, 0.0759, 0.5312], ["Mg", 0.9397, 0.0879, 0.8632], ["Mg", 0.5166, 0.1868, 0.6806], ["O", 0.7856, 0.6874, 0.5837], ["O", 0.3316, 0.9678, 0.8624], ["O", 0.2176, 0.214, 0.8065], ["O", 0.9004, 0.1777, 0.6326], ["Mg", 0.812, 0.8415, 0.848], ["O", 0.0036, 0.2587, 0.9555], ["Mg", 0.4662, 0.7053, 0.5912], ["Mg", 0.0779, 0.5574, 0.7391], ["O", 0.7396, 0.4896, 0.8457], ["Mg", 0.2231, 0.5222, 0.4864], ["O", 0.21, 0.4358, 0.74], ["O", 0.7267, 0.2127, 0.4762], ["O", 0.0342, 0.5143, 0.4765], ["Mg", 0.0779, 0.3332, 0.5474], ["O", 0.7995, 0.7494, 0.4821], ["Mg", 0.1053, 0.5905, 0.5827], ["O", 0.7275, 0.9831, 0.7293], ["Mg", 0.1223, 0.8252, 0.5063], ["O", 0.2033, 0.7689, 0.8036], ["O", 0.7602, 0.2703, 0.9009], ["O", 0.0523, 0.7379, 0.7348], ["O", 0.9905, 0.4615, 0.6936], ["O", 0.0003, 0.545, 0.7969], ["Mg", 0.017, 0.7301, 0.7995], ["O", 0.2262, 0.4583, 0.545], ["O", 0.0376, 0.7507, 0.9535], ["O", 0.8259, 0.9822, 0.8949], ["Mg", 0.325, 0.391, 0.6892], ["Mg", 0.1239, 0.6291, 0.9181], ["O", 0.7354, 0.4606, 0.6454], ["O", 0.7161, 0.7334, 0.8942], ["Mg", 0.5533, 0.2244, 0.7742], ["Mg", 0.421, 0.9189, 0.5244], ["O", 0.8132, 0.7151, 0.6869], ["Mg", 0.5903, 0.1402, 0.5138], ["Mg", 0.5496, 0.6512, 0.9009], ["Mg", 0.0075, 0.0385, 0.7388], ["O", 0.4936, 0.6615, 0.84], ["Mg", 0.6853, 0.6978, 0.5304], ["Mg", 0.6278, 0.9504, 0.5809], ["O", 0.4407, 0.0191, 0.6881], ["Mg", 0.8218, 0.5563, 0.7936], ["O", 0.5684, 0.7769, 0.7454]]}, "structure_after_r2scan_melt": {"lattice_angstrom": [[10.88, 0.0, 0.0], [0.0, 10.88, 0.0], [0.0, 0.0, 31.517]], "sites_fractional": [["Si", 0.0265, 0.0156, 0.4306], ["Si", 0.22, 0.2365, 0.4261], ["Si", 0.986, 0.4791, 0.4295], ["Si", 0.2923, 0.7625, 0.4389], ["Si", 0.4773, 0.9903, 0.4357], ["Si", 0.773, 0.2815, 0.4345], ["Si", 0.524, 0.5244, 0.4299], ["Si", 0.7422, 0.7342, 0.4277], ["Si", 0.116, 0.3741, 0.3836], ["Si", 0.373, 0.1271, 0.3889], ["Si", 0.1365, 0.8661, 0.3936], ["Si", 0.3793, 0.6291, 0.3881], ["Si", 0.632, 0.3777, 0.3895], ["Si", 0.8736, 0.1248, 0.393], ["Si", 0.6254, 0.8848, 0.3922], ["Si", 0.8786, 0.6218, 0.3878], ["Si", 0.9932, 0.2423, 0.3439], ["Si", 0.2526, 0.9944, 0.3467], ["Si", 0.0038, 0.7514, 0.3467], ["Si", 0.251, 0.503, 0.3449], ["Si", 0.5009, 0.2515, 0.3461], ["Si", 0.7493, 0.0044, 0.347], ["Si", 0.5045, 0.7571, 0.3454], ["Si", 0.7535, 0.5012, 0.3442], ["Si", 0.125, 0.125, 0.302], ["Si", 0.375, 0.375, 0.302], ["Si", 0.125, 0.625, 0.302], ["Si", 0.375, 0.875, 0.302], ["Si", 0.625, 0.125, 0.302], ["Si", 0.875, 0.375, 0.302], ["Si", 0.625, 0.625, 0.302], ["Si", 0.875, 0.875, 0.302], ["Si", 0.0, 0.0, 0.2589], ["Si", 0.25, 0.25, 0.2589], ["Si", 0.0, 0.5, 0.2589], ["Si", 0.25, 0.75, 0.2589], ["Si", 0.5, 0.0, 0.2589], ["Si", 0.75, 0.25, 0.2589], ["Si", 0.5, 0.5, 0.2589], ["Si", 0.75, 0.75, 0.2589], ["Si", 0.125, 0.375, 0.2157], ["Si", 0.375, 0.125, 0.2157], ["Si", 0.125, 0.875, 0.2157], ["Si", 0.375, 0.625, 0.2157], ["Si", 0.625, 0.375, 0.2157], ["Si", 0.875, 0.125, 0.2157], ["Si", 0.625, 0.875, 0.2157], ["Si", 0.875, 0.625, 0.2157], ["Si", 0.0, 0.25, 0.1726], ["Si", 0.25, 0.0, 0.1726], ["Si", 0.0, 0.75, 0.1726], ["Si", 0.25, 0.5, 0.1726], ["Si", 0.5, 0.25, 0.1726], ["Si", 0.75, 0.0, 0.1726], ["Si", 0.5, 0.75, 0.1726], ["Si", 0.75, 0.5, 0.1726], ["Si", 0.125, 0.125, 0.1294], ["Si", 0.375, 0.375, 0.1294], ["Si", 0.125, 0.625, 0.1294], ["Si", 0.375, 0.875, 0.1294], ["Si", 0.625, 0.125, 0.1294], ["Si", 0.875, 0.375, 0.1294], ["Si", 0.625, 0.625, 0.1294], ["Si", 0.875, 0.875, 0.1294], ["Si", 0.0033, 0.9962, 0.0886], ["Si", 0.2534, 0.2501, 0.0847], ["Si", 0.9982, 0.4958, 0.0857], ["Si", 0.2511, 0.7495, 0.0843], ["Si", 0.5007, 0.0007, 0.0838], ["Si", 0.7486, 0.2523, 0.0849], ["Si", 0.5003, 0.4987, 0.0841], ["Si", 0.7511, 0.748, 0.0869], ["Si", 0.1281, 0.3774, 0.0403], ["Si", 0.3833, 0.1334, 0.0392], ["Si", 0.1166, 0.8711, 0.0416], ["Si", 0.3919, 0.6312, 0.0401], ["Si", 0.6139, 0.3696, 0.0384], ["Si", 0.8897, 0.1276, 0.0465], ["Si", 0.6284, 0.8768, 0.0426], ["Si", 0.8803, 0.6254, 0.0456], ["Si", 0.0399, 0.2154, 0.9991], ["Si", 0.2432, 0.0105, 0.006], ["Si", 0.9895, 0.8246, 0.9797], ["Si", 0.2738, 0.4972, 0.0011], ["Si", 0.4686, 0.2803, 0.9855], ["Si", 0.7709, 0.9989, 0.0047], ["Si", 0.5477, 0.7281, 0.9943], ["Si", 0.7374, 0.513, 0.0057], ["O", 0.2617, 0.521, 0.6816], ["Mg", 0.3953, 0.979, 0.8357], ["O", 0.2803, 0.685, 0.4841], ["Mg", 0.6724, 0.8787, 0.6675], ["Mg", 0.3651, 0.2148, 0.8888], ["Mg", 0.3748, 0.0922, 0.6813], ["O", 0.1502, 0.1174, 0.9821], ["O", 0.427, 0.7149, 0.735], ["Mg", 0.0369, 0.2836, 0.898], ["Mg", 0.2479, 0.3926, 0.7315], ["O", 0.2841, 0.2471, 0.6969], ["O", 0.8572, 0.8931, 0.9826], ["O", 0.3571, 0.3832, 0.9814], ["O", 0.7139, 0.087, 0.9675], ["Mg", 0.1678, 0.2237, 0.6488], ["O", 0.0241, 0.3401, 0.6366], ["O", 0.3107, 0.7808, 0.8958], ["Mg", 0.3836, 0.1978, 0.5003], ["O", 0.4566, 0.2859, 0.8382], ["Mg", 0.8532, 0.34, 0.6074], ["O", 0.6611, 0.5466, 0.5395], ["O", 0.509, 0.0624, 0.4809], ["Mg", 0.966, 0.9809, 0.8348], ["Mg", 0.9723, 0.7779, 0.7052], ["Mg", 0.0978, 0.348, 0.5722], ["O", 0.0528, 0.814, 0.844], ["Mg", 0.0381, 0.5677, 0.5291], ["O", 0.5245, 0.4861, 0.6679], ["Mg", 0.5797, 0.3866, 0.789], ["O", 0.4685, 0.4774, 0.4757], ["O", 0.7717, 0.2153, 0.5658], ["Mg", 0.0525, 0.4241, 0.7852], ["Mg", 0.8777, 0.0441, 0.6705], ["Mg", 0.9454, 0.7751, 0.8941], ["Mg", 0.1185, 0.1989, 0.8284], ["O", 0.6584, 0.6267, 0.9808], ["Mg", 0.3909, 0.7094, 0.5413], ["O", 0.5254, 0.7683, 0.9441], ["Mg", 0.4285, 0.856, 0.6341], ["O", 0.2143, 0.3075, 0.8764], ["O", 0.0177, 0.1983, 0.5427], ["O", 0.5453, 0.0567, 0.5701], ["O", 0.8096, 0.4586, 0.7045], ["Mg", 0.3501, 0.4233, 0.5659], ["O", 0.6263, 0.6342, 0.4426], ["Mg", 0.7026, 0.0328, 0.9051], ["O", 0.887, 0.3773, 0.4518], ["O", 0.6993, 0.3893, 0.8353], ["O", 0.3055, 0.9257, 0.9689], ["O", 0.5018, 0.9588, 0.6847], ["O", 0.3398, 0.5498, 0.8632], ["Mg", 0.1477, 0.0262, 0.9128], ["O", 0.7857, 0.8708, 0.8896], ["Mg", 0.5922, 0.4003, 0.5158], ["O", 0.5945, 0.2345, 0.7507], ["O", 0.2757, 0.7779, 0.6584], ["Mg", 0.6015, 0.3021, 0.8777], ["O", 0.8733, 0.5848, 0.7988], ["O", 0.3795, 0.8822, 0.4508], ["Mg", 0.6458, 0.6915, 0.5039], ["Mg", 0.7242, 0.5701, 0.8353], ["O", 0.7719, 0.2356, 0.6592], ["Mg", 0.9157, 0.5324, 0.9391], ["O", 0.0035, 0.963, 0.4774], ["O", 0.9635, 0.6942, 0.9565], ["O", 0.7778, 0.9675, 0.5345], ["O", 0.1219, 0.5638, 0.8185], ["Mg", 0.1775, 0.9261, 0.6726], ["Mg", 0.1609, 0.1475, 0.7402], ["O", 0.612, 0.5655, 0.774], ["O", 0.2806, 0.3129, 0.6084], ["Mg", 0.2133, 0.4779, 0.9028], ["O", 0.9251, 0.8617, 0.7647], ["O", 0.2559, 0.9888, 0.7232], ["O", 0.0722, 0.8794, 0.9394], ["O", 0.6134, 0.8685, 0.7864], ["Mg", 0.4426, 0.6629, 0.8926], ["Mg", 0.395, 0.3568, 0.6597], ["O", 0.0398, 0.9445, 0.5678], ["O", 0.5945, 0.6888, 0.8588], ["O", 0.4652, 0.2997, 0.5431], ["Mg", 0.3121, 0.4096, 0.825], ["O", 0.5124, 0.2067, 0.648], ["Mg", 0.4149, 0.2257, 0.7783], ["Mg", 0.8786, 0.2943, 0.5193], ["Mg", 0.7557, 0.853, 0.7509], ["Mg", 0.789, 0.2473, 0.9518], ["Mg", 0.489, 0.5521, 0.7259], ["O", 0.1238, 0.1293, 0.4454], ["O", 0.9995, 0.9045, 0.6619], ["Mg", 0.4145, 0.9181, 0.9178], ["O", 0.7454, 0.2062, 0.8932], ["O", 0.9352, 0.7033, 0.5555], ["O", 0.0315, 0.1087, 0.8762], ["Mg", 0.6648, 0.1046, 0.5208], ["O", 0.498, 0.2531, 0.9348], ["O", 0.9946, 0.143, 0.7073], ["O", 0.978, 0.3302, 0.8323], ["Mg", 0.9176, 0.0448, 0.7569], ["Mg", 0.4282, 0.9073, 0.7429], ["Mg", 0.082, 0.4979, 0.6717], ["O", 0.7906, 0.4298, 0.9661], ["O", 0.1932, 0.4758, 0.5415], ["Mg", 0.7006, 0.7155, 0.9137], ["Mg", 0.0065, 0.71, 0.792], ["O", 0.2734, 0.3058, 0.4689], ["Mg", 0.2295, 0.7072, 0.8428], ["O", 0.2861, 0.0792, 0.5358], ["Mg", 0.9069, 0.8528, 0.5147], ["O", 0.5445, 0.8054, 0.5308], ["O", 0.7161, 0.2565, 0.4824], ["Mg", 0.8208, 0.2446, 0.8384], ["O", 0.037, 0.4616, 0.9059], ["Mg", 0.6614, 0.1433, 0.6105], ["Mg", 0.9929, 0.8015, 0.6083], ["Mg", 0.6755, 0.3911, 0.6698], ["Mg", 0.8933, 0.0647, 0.5682], ["Mg", 0.9662, 0.5142, 0.8527], ["Mg", 0.4355, 0.9542, 0.5328], ["O", 0.9921, 0.6465, 0.6517], ["O", 0.5479, 0.9703, 0.8756], ["O", 0.2138, 0.2845, 0.7829], ["O", 0.7787, 0.7278, 0.7052], ["Mg", 0.6549, 0.8567, 0.8452], ["O", 0.9695, 0.2533, 0.9565], ["Mg", 0.4014, 0.176, 0.5892], ["Mg", 0.9251, 0.3127, 0.6965], ["O", 0.0634, 0.411, 0.7246], ["Mg", 0.2515, 0.4935, 0.4807], ["O", 0.932, 0.4361, 0.5547], ["O", 0.7621, 0.989, 0.6237], ["O", 0.069, 0.5337, 0.4677], ["Mg", 0.5788, 0.5898, 0.6124], ["O", 0.7953, 0.7603, 0.4749], ["Mg", 0.3019, 0.6217, 0.6318], ["O", 0.7513, 0.007, 0.7167], ["Mg", 0.8265, 0.5967, 0.6649], ["O", 0.4063, 0.4225, 0.7631], ["O", 0.4451, 0.0533, 0.7822], ["O", 0.5989, 0.7732, 0.6229], ["O", 0.8379, 0.6115, 0.8878], ["O", 0.3273, 0.8301, 0.8049], ["Mg", 0.2639, 0.6915, 0.7138], ["O", 0.3405, 0.851, 0.5757], ["O", 0.2355, 0.5781, 0.9589], ["O", 0.0819, 0.0532, 0.7887], ["Mg", 0.1124, 0.0778, 0.5113], ["Mg", 0.2214, 0.7622, 0.9485], ["O", 0.2542, 0.0598, 0.6343], ["O", 0.809, 0.08, 0.8082], ["Mg", 0.7748, 0.5737, 0.7482], ["Mg", 0.635, 0.1443, 0.6971], ["O", 0.7485, 0.4989, 0.6211], ["Mg", 0.6572, 0.8947, 0.5759], ["Mg", 0.6334, 0.0724, 0.7829], ["Mg", 0.2142, 0.9735, 0.5809], ["O", 0.1216, 0.747, 0.7416], ["Mg", 0.816, 0.5682, 0.5687], ["Mg", 0.4988, 0.716, 0.7927], ["O", 0.3057, 0.0466, 0.8849], ["Mg", 0.1764, 0.8996, 0.7735], ["O", 0.4105, 0.5812, 0.5862]]}, "structure_after_r2scan": {"lattice_angstrom": [[10.88, 0.0, 0.0], [0.0, 10.88, 0.0], [0.0, 0.0, 31.517]], "sites_fractional": [["Si", 0.0257, 0.0157, 0.4321], ["Si", 0.2207, 0.2351, 0.4268], ["Si", 0.9867, 0.4775, 0.4304], ["Si", 0.2865, 0.7635, 0.4404], ["Si", 0.4735, 0.9917, 0.4363], ["Si", 0.7689, 0.2829, 0.4355], ["Si", 0.5168, 0.5259, 0.4295], ["Si", 0.739, 0.7302, 0.4284], ["Si", 0.1168, 0.3727, 0.3841], ["Si", 0.3707, 0.1239, 0.3887], ["Si", 0.1333, 0.8667, 0.3937], ["Si", 0.3753, 0.6317, 0.3884], ["Si", 0.6268, 0.3791, 0.3897], ["Si", 0.8721, 0.1261, 0.3937], ["Si", 0.6236, 0.8827, 0.3928], ["Si", 0.8777, 0.6197, 0.3877], ["Si", 0.9923, 0.2441, 0.3444], ["Si", 0.2485, 0.9947, 0.3459], ["Si", 0.004, 0.7506, 0.3469], ["Si", 0.2502, 0.502, 0.3455], ["Si", 0.5005, 0.2498, 0.3466], ["Si", 0.7494, 0.0025, 0.3475], ["Si", 0.5031, 0.7557, 0.3458], ["Si", 0.7503, 0.4995, 0.3443], ["Si", 0.125, 0.125, 0.302], ["Si", 0.375, 0.375, 0.302], ["Si", 0.125, 0.625, 0.302], ["Si", 0.375, 0.875, 0.302], ["Si", 0.625, 0.125, 0.302], ["Si", 0.875, 0.375, 0.302], ["Si", 0.625, 0.625, 0.302], ["Si", 0.875, 0.875, 0.302], ["Si", 0.0, 0.0, 0.2589], ["Si", 0.25, 0.25, 0.2589], ["Si", 0.0, 0.5, 0.2589], ["Si", 0.25, 0.75, 0.2589], ["Si", 0.5, 0.0, 0.2589], ["Si", 0.75, 0.25, 0.2589], ["Si", 0.5, 0.5, 0.2589], ["Si", 0.75, 0.75, 0.2589], ["Si", 0.125, 0.375, 0.2157], ["Si", 0.375, 0.125, 0.2157], ["Si", 0.125, 0.875, 0.2157], ["Si", 0.375, 0.625, 0.2157], ["Si", 0.625, 0.375, 0.2157], ["Si", 0.875, 0.125, 0.2157], ["Si", 0.625, 0.875, 0.2157], ["Si", 0.875, 0.625, 0.2157], ["Si", 0.0, 0.25, 0.1726], ["Si", 0.25, 0.0, 0.1726], ["Si", 0.0, 0.75, 0.1726], ["Si", 0.25, 0.5, 0.1726], ["Si", 0.5, 0.25, 0.1726], ["Si", 0.75, 0.0, 0.1726], ["Si", 0.5, 0.75, 0.1726], ["Si", 0.75, 0.5, 0.1726], ["Si", 0.125, 0.125, 0.1294], ["Si", 0.375, 0.375, 0.1294], ["Si", 0.125, 0.625, 0.1294], ["Si", 0.375, 0.875, 0.1294], ["Si", 0.625, 0.125, 0.1294], ["Si", 0.875, 0.375, 0.1294], ["Si", 0.625, 0.625, 0.1294], ["Si", 0.875, 0.875, 0.1294], ["Si", 0.0025, 0.9953, 0.0883], ["Si", 0.2521, 0.2517, 0.0847], ["Si", 0.9985, 0.5009, 0.0847], ["Si", 0.2486, 0.7523, 0.0851], ["Si", 0.5002, 0.0013, 0.0838], ["Si", 0.7458, 0.2541, 0.0861], ["Si", 0.4992, 0.4995, 0.0866], ["Si", 0.7532, 0.747, 0.0854], ["Si", 0.1258, 0.3771, 0.0407], ["Si", 0.3787, 0.1306, 0.0388], ["Si", 0.1125, 0.867, 0.042], ["Si", 0.3851, 0.6333, 0.043], ["Si", 0.6097, 0.3672, 0.0408], ["Si", 0.8822, 0.1293, 0.0488], ["Si", 0.6297, 0.8744, 0.0417], ["Si", 0.8801, 0.6285, 0.0395], ["Si", 0.028, 0.2154, 0.0016], ["Si", 0.231, 0.0099, 0.0059], ["Si", 0.9579, 0.7883, 0.983], ["Si", 0.2708, 0.4973, 0.0023], ["Si", 0.4641, 0.2789, 0.9876], ["Si", 0.7691, 0.0016, 0.0054], ["Si", 0.5365, 0.7273, 0.9958], ["Si", 0.7269, 0.5081, 0.0047], ["O", 0.2578, 0.5148, 0.6879], ["Mg", 0.4048, 0.9713, 0.8354], ["O", 0.277, 0.6867, 0.4853], ["Mg", 0.6635, 0.8793, 0.6674], ["Mg", 0.3577, 0.2092, 0.8896], ["Mg", 0.3696, 0.086, 0.6843], ["O", 0.1341, 0.1149, 0.986], ["O", 0.4227, 0.7087, 0.7371], ["Mg", 0.0458, 0.2699, 0.904], ["Mg", 0.2348, 0.3866, 0.7369], ["O", 0.2737, 0.2394, 0.7002], ["O", 0.8779, 0.9151, 0.9862], ["O", 0.36, 0.3887, 0.9821], ["O", 0.7096, 0.0794, 0.9666], ["Mg", 0.1567, 0.2167, 0.6514], ["O", 0.0172, 0.3394, 0.6364], ["O", 0.2996, 0.7877, 0.8972], ["Mg", 0.377, 0.2008, 0.5028], ["O", 0.455, 0.2838, 0.8406], ["Mg", 0.8461, 0.3406, 0.6079], ["O", 0.6549, 0.5542, 0.5396], ["O", 0.5022, 0.0667, 0.4814], ["Mg", 0.9467, 0.9825, 0.8367], ["Mg", 0.9652, 0.7787, 0.7072], ["Mg", 0.0908, 0.3424, 0.5734], ["O", 0.0587, 0.8254, 0.8469], ["Mg", 0.0416, 0.567, 0.5297], ["O", 0.5031, 0.488, 0.6694], ["Mg", 0.5715, 0.384, 0.7925], ["O", 0.4613, 0.4814, 0.4751], ["O", 0.7634, 0.2184, 0.5679], ["Mg", 0.0069, 0.4532, 0.7808], ["Mg", 0.879, 0.0375, 0.6705], ["Mg", 0.9427, 0.7717, 0.8934], ["Mg", 0.111, 0.197, 0.829], ["O", 0.6331, 0.6143, 0.9837], ["Mg", 0.3747, 0.7128, 0.5443], ["O", 0.5113, 0.7711, 0.9464], ["Mg", 0.4205, 0.8578, 0.6328], ["O", 0.2143, 0.3099, 0.8793], ["O", 0.0084, 0.1963, 0.545], ["O", 0.5383, 0.0556, 0.572], ["O", 0.7982, 0.4618, 0.7025], ["Mg", 0.3416, 0.4247, 0.5701], ["O", 0.6227, 0.6322, 0.443], ["Mg", 0.7041, 0.0317, 0.905], ["O", 0.8858, 0.3752, 0.4517], ["O", 0.6929, 0.3893, 0.8377], ["O", 0.2895, 0.9318, 0.9663], ["O", 0.4985, 0.9554, 0.684], ["O", 0.3324, 0.5516, 0.8664], ["Mg", 0.152, 0.9653, 0.8979], ["O", 0.7971, 0.8801, 0.8827], ["Mg", 0.5799, 0.4042, 0.5162], ["O", 0.5893, 0.2372, 0.7521], ["O", 0.285, 0.7676, 0.6612], ["Mg", 0.595, 0.3016, 0.8807], ["O", 0.8739, 0.5801, 0.7916], ["O", 0.3746, 0.8844, 0.4525], ["Mg", 0.636, 0.6952, 0.5033], ["Mg", 0.7243, 0.5654, 0.8333], ["O", 0.7581, 0.2447, 0.659], ["Mg", 0.8982, 0.5317, 0.9361], ["O", 0.997, 0.963, 0.479], ["O", 0.8642, 0.7051, 0.9514], ["O", 0.7696, 0.9687, 0.5349], ["O", 0.1097, 0.5717, 0.8182], ["Mg", 0.1788, 0.9129, 0.6755], ["Mg", 0.155, 0.1406, 0.742], ["O", 0.608, 0.5636, 0.7761], ["O", 0.2733, 0.3089, 0.6114], ["Mg", 0.2143, 0.4758, 0.9075], ["O", 0.908, 0.8623, 0.7686], ["O", 0.2553, 0.9848, 0.7262], ["O", 0.059, 0.8151, 0.9424], ["O", 0.6061, 0.8609, 0.7865], ["Mg", 0.4391, 0.6716, 0.8937], ["Mg", 0.3829, 0.3459, 0.664], ["O", 0.0314, 0.9433, 0.5687], ["O", 0.5964, 0.6883, 0.861], ["O", 0.4583, 0.3027, 0.5455], ["Mg", 0.307, 0.4046, 0.8285], ["O", 0.5022, 0.2045, 0.6504], ["Mg", 0.4048, 0.2224, 0.7794], ["Mg", 0.8716, 0.2936, 0.5211], ["Mg", 0.7441, 0.8534, 0.7497], ["Mg", 0.7798, 0.2468, 0.9516], ["Mg", 0.4772, 0.5417, 0.7303], ["O", 0.1262, 0.1278, 0.4475], ["O", 0.0016, 0.9018, 0.6628], ["Mg", 0.4128, 0.9255, 0.9194], ["O", 0.7414, 0.2048, 0.8933], ["O", 0.9346, 0.7013, 0.5556], ["O", 0.0367, 0.0975, 0.8775], ["Mg", 0.6574, 0.1092, 0.5223], ["O", 0.4931, 0.2495, 0.9372], ["O", 0.9892, 0.1443, 0.7067], ["O", 0.9741, 0.3324, 0.8291], ["Mg", 0.9089, 0.0486, 0.7573], ["Mg", 0.4265, 0.9, 0.7445], ["Mg", 0.0803, 0.4984, 0.6707], ["O", 0.7723, 0.4305, 0.9625], ["O", 0.1916, 0.4716, 0.542], ["Mg", 0.7124, 0.7153, 0.9138], ["Mg", 0.9994, 0.7172, 0.7954], ["O", 0.2737, 0.307, 0.4681], ["Mg", 0.2254, 0.7067, 0.8446], ["O", 0.2792, 0.0842, 0.5375], ["Mg", 0.8997, 0.8526, 0.5164], ["O", 0.5312, 0.8063, 0.5305], ["O", 0.7108, 0.26, 0.484], ["Mg", 0.815, 0.2501, 0.838], ["O", 0.0367, 0.4572, 0.911], ["Mg", 0.655, 0.1461, 0.6129], ["Mg", 0.9924, 0.7946, 0.6095], ["Mg", 0.6624, 0.4023, 0.667], ["Mg", 0.8849, 0.0615, 0.5711], ["Mg", 0.977, 0.5028, 0.8554], ["Mg", 0.4253, 0.9562, 0.5333], ["O", 0.9879, 0.6487, 0.6543], ["O", 0.5493, 0.9661, 0.8778], ["O", 0.2222, 0.2643, 0.7859], ["O", 0.7694, 0.7341, 0.7033], ["Mg", 0.6552, 0.8573, 0.8454], ["O", 0.9577, 0.2489, 0.9581], ["Mg", 0.3972, 0.1731, 0.5923], ["Mg", 0.9167, 0.313, 0.6958], ["O", 0.0534, 0.4079, 0.7248], ["Mg", 0.2534, 0.4911, 0.4822], ["O", 0.9291, 0.4343, 0.5548], ["O", 0.759, 0.9926, 0.6246], ["O", 0.0677, 0.5319, 0.4688], ["Mg", 0.585, 0.6013, 0.5992], ["O", 0.789, 0.7594, 0.4757], ["Mg", 0.3598, 0.6061, 0.647], ["O", 0.7449, 0.012, 0.7169], ["Mg", 0.8199, 0.6016, 0.6632], ["O", 0.3962, 0.4204, 0.7674], ["O", 0.4489, 0.0511, 0.7824], ["O", 0.591, 0.776, 0.6211], ["O", 0.8437, 0.6087, 0.8799], ["O", 0.3292, 0.8241, 0.8068], ["Mg", 0.2553, 0.6868, 0.7177], ["O", 0.331, 0.8572, 0.5764], ["O", 0.2303, 0.5786, 0.9608], ["O", 0.0701, 0.0521, 0.7896], ["Mg", 0.1025, 0.075, 0.5149], ["Mg", 0.2268, 0.7591, 0.9524], ["O", 0.2476, 0.0529, 0.637], ["O", 0.8004, 0.0885, 0.8075], ["Mg", 0.7605, 0.5805, 0.7453], ["Mg", 0.6322, 0.1533, 0.6987], ["O", 0.7399, 0.5051, 0.6186], ["Mg", 0.6461, 0.8974, 0.5751], ["Mg", 0.6307, 0.0746, 0.7823], ["Mg", 0.2036, 0.9747, 0.5835], ["O", 0.1119, 0.754, 0.7436], ["Mg", 0.8166, 0.5666, 0.565], ["Mg", 0.497, 0.7098, 0.7951], ["O", 0.3092, 0.0418, 0.8823], ["Mg", 0.174, 0.9009, 0.7777], ["O", 0.4085, 0.5818, 0.5875]]}, "definitions": "The barrier for holes is the channel's valence edge less the insulator's, and that for electrons is the insulator's conduction edge less the channel's. By our own rule, the glass's valence edge passes over one filled level for every 20 anions, which in oxides usually puts it 0.2 to 0.7 eV under the highest, and with nitrogen can put it further. Its conduction edge passes over up to as many empty levels that are spread over fewer than ten atoms.", "notes_on_the_results": {"why_null": "Most of this design's stacks have no gap, so charge can cross their interfaces and pin the line-up. The mean barriers are left null, as are those of each stack with no gap. The main method's barriers for electrons are left null, as their mean misses the measurements on this pair by over 1 eV. So are any other method's that miss by as much, and any estimate that is made from them."}, "run_times": ["r²SCAN and HSE06 on the channel's crystal in our DFT code (8 atoms): 26 s on 16 vCPUs (Intel Xeon).", "melt, quench and vibrations of the glass with PET-MAD, 6 runs (132 atoms): 2,167 to 2,276 s each on 4 vCPUs (AMD EPYC).", "r²SCAN relaxation of the glass in our DFT code, 6 runs (132 atoms): 111 to 925 s each on 16 vCPUs (AMD EPYC, Intel Xeon).", "levels of the glass in our DFT code, once with HSE06 and twice with dielectric-dependent PBE0, 6 runs (132 atoms): 323 to 548 s each on 16 vCPUs (AMD EPYC).", "melt and quench of the insulator on the channel with PET-MAD, 4 runs (250 atoms): 1,084 to 1,535 s each on 16 vCPUs (AMD EPYC).", "r²SCAN dynamics of the stack in our DFT code, 156 runs (250 atoms): 486 to 2,977 s each on 16 vCPUs (AMD EPYC, Intel Xeon).", "r²SCAN relaxation of the stack in our DFT code, 8 runs (250 atoms): 87 to 351 s each on 16 vCPUs (AMD EPYC, Intel Xeon)."]}